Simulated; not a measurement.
{"material": "ErZn₁₂ on AlN(10-10)", "family": "contacts to nitride semiconductors", "design": {"semiconductor": "AlN", "face": "(10-10)", "contact": "ErZn12"}, "name": "ErZn₁₂ on AlN(10-10)", "semiconductor": "AlN", "semiconductor_face": "(10-10)", "contact": "ErZn12", "contact_structure": "relaxed from COD 1524775", "contact_space_group": "I4/mmm", "spin": "none, so any magnetic order is left out", "terminating_element": null, "segregated_element": null, "method": "Periodic cells of alternating semiconductor and contact, each with two interfaces and its own orientation of the contact, which takes the strain. The learned potential PET-MAD chose each cell's endings and arrangement. Our DFT code then relaxed all but the semiconductor's middle in r²SCAN (PAW, 480 eV). A barrier joins r²SCAN's Fermi level to the bulk's HSE06 band edges through the electrostatic potential in that middle, with spin–orbit coupling in the valence edge. It and the interface energy are means of the cell's two interfaces. The interface energy is against the bulk semiconductor and the strained contact, whose strain energy is the learned potential's, at the chemical potentials given, which are in the middle of any range that is left free, and against the pure element for any added atoms. That with no reservoir has each cell at the potentials that favour it least, of those that the two crystals allow. A relaxation has settled once its forces are under 0.12 eV/Å and the next step promises under 0.03 eV, or once they are under 0.35 eV/Å and two steps have gained under 0.03 eV.", "check_against_measurements": {"summary": "This method failed its comparison with measurements on such contacts. Against published electron barriers of 13 contacts on GaN and AlN, it was 1.16 eV off (root mean square), though studies of n-type and p-type layers differ by more than that among themselves. Within one study, the difference between two contacts was 1.00 eV off, which is worse than the 0.42 eV of predicting none. AlGaN₂, BN, most compounds and interface energies are unchecked. That comparison came before the search was made to favour stoichiometric faces, and a rerun of most of its cases was still worse than predicting none. The calculated gaps of GaN and AlN are 3.15 and 5.61 eV, against a measured 3.43 (Liu et al., MRS Proceedings) and 6.02 (Physical Review B 82, 075208, 2010). So these values are this method's, and aren't known to be a real contact's.", "properties": {}}, "known_limit": "Where our DFT code holds a lanthanide's 4f shell in the core, it uses pslibrary's PAW files with an added f projector. That projector was set by agreement with VASP, so a repeat in VASP isn't wholly independent.", "notes": ["the 4f electrons of Er are held in the core, as for a trivalent atom", "every interface is clean and at 0 K; the search lets the outer 3 to 4 Å of each crystal mix, which for a reactive metal can take up most or all of the contact, as that may be only 11 Å thick", "the search is short and can miss the lowest arrangement, and the barriers have no image lowering or band bending", "the k-mesh is shifted to leave out the zone's centre, so states at a band's very edge aren't sampled; a negative barrier means that the Fermi level lies in the band, and its size is rough", "VASP supplied the band edges' small steps from the k-mesh to the true extrema, and the spin–orbit shift", "the learned potential was given Y in place of Er", "in choosing the cells, any more or less N than a stoichiometric face has was priced at whichever end of the semiconductor's range of chemical potentials favours it least"], "electron_barrier_eV": 2.46, "hole_barrier_eV": 3.15, "hse06_band_gap_eV": 5.61, "interface_energy_J_per_m2": 1.95, "interface_energy_with_no_reservoir_J_per_m2": 2.39, "values_are": "means over the cells", "cells_without_a_result": 0, "barrier_standard_error_eV": 0.19, "barrier_standard_error_is": "from the 0.27 eV by which such a contact's cells usually scatter", "chemical_potentials_against_the_elements_eV": {"Al": -1.63, "N": -1.63, "Er": -1.35, "Zn": -0.11}, "cells": [{"contact_face": "(100)", "contact_strains_percent": [6.9, -2.9], "area_angstrom2": 46.3, "formula": "Al54Er6N54Zn39", "electron_barrier_eV": 2.3, "hole_barrier_eV": 3.31, "interface_energy_J_per_m2": 1.84, "k_mesh": [6, 4, 1], "largest_force_eV_per_angstrom": 0.07, "relaxation_settled": true, "thickest_mixed_layer_angstrom": 0.0, "contact_atoms": 45, "contact_atoms_over_3.6_angstrom_from_the_semiconductors": 34, "structure_from_the_learned_potential": {"lattice_angstrom": [[0.0, 4.974, 0.0], [-9.318, 0.0, 0.0], [3.121, 0.186, 40.439]], "species": ["Zn", "Zn", "Zn", "Zn", "Zn", "Zn", "Zn", "Zn", "Zn", "Zn", "Zn", "Er", "Er", "N", "Al", "Al", "Al", "N", "N", "Al", "N", "N", "N", "Al", "Al", "N", "Al", "Al", "Al", "N", "N", "N", "N", "N", "Al", "Al", "Al", "Al", "N", "Al", "N", "Al", "N", "Al", "N", "Al", "N", "Al", "N", "Al", "N", "Al", "N", "Al", "N", "Al", "N", "Al", "N", "Al", "N", "Al", "N", "Al", "N", "Al", "N", "Al", "N", "Al", "N", "Al", "N", "Al", "N", "Al", "N", "Al", "N", "Al", "N", "Al", "N", "Al", "N", "Al", "N", "Al", "N", "Al", "N", "Al", "N", "Al", "N", "Al", "N", "Al", "Al", "Al", "N", "N", "N", "N", "N", "Al", "Al", "Al", "N", "Al", "Al", "N", "N", "N", "Al", "Al", "N", "N", "N", "Al", "Al", "Er", "Er", "Zn", "Zn", "Zn", "Zn", "Zn", "Zn", "Zn", "Zn", "Zn", "Zn", "Zn", "Zn", "Zn", "Zn", "Er", "Zn", "Zn", "Zn", "Zn", "Zn", "Zn", "Zn", "Zn", "Zn", "Zn", "Zn", "Zn", "Er", "Zn", "Zn"], "cartesian_positions_angstrom": [[-6.438, 2.531, -16.108], [-2.539, 3.584, -16.158], [-1.665, 1.219, -16.074], [-8.519, 1.123, -15.936], [-4.258, 1.044, -15.89], [-9.173, 3.543, -15.68], [-6.672, 4.895, -14.866], [-4.637, 3.371, -14.496], [-2.798, 0.078, -14.026], [-0.139, 0.182, -13.836], [-4.962, 0.997, -13.371], [-1.82, 2.573, -13.121], [-7.555, 2.555, -13.084], [-9.316, 3.028, -11.284], [-0.006, 4.954, -11.267], [-3.104, 4.927, -11.242], [-6.214, 4.943, -11.202], [-6.296, 3.073, -11.205], [-3.034, 3.049, -11.205], [-4.66, 2.494, -10.397], [-4.651, 0.582, -10.354], [-1.549, 0.589, -10.349], [-7.779, 0.602, -10.349], [-1.525, 2.485, -10.234], [-7.801, 2.498, -10.221], [-4.661, 3.072, -8.572], [-4.656, 4.969, -8.527], [-1.554, 4.978, -8.51], [-7.768, 4.983, -8.503], [-1.539, 3.085, -8.49], [-7.78, 3.091, -8.482], [-6.209, 0.598, -7.643], [-3.109, 0.596, -7.64], [-0.002, 0.601, -7.63], [-3.122, 2.495, -7.625], [-6.195, 2.497, -7.622], [-0.004, 2.494, -7.577], [-6.21, 0.013, -5.824], [-6.209, 3.087, -5.841], [-3.106, 0.012, -5.823], [-3.109, 3.086, -5.842], [-0.0, 0.014, -5.814], [-0.0, 3.092, -5.816], [-7.765, 2.501, -4.931], [-7.765, 0.602, -4.931], [-4.659, 2.501, -4.931], [-4.659, 0.602, -4.931], [-1.553, 2.501, -4.931], [-1.553, 0.602, -4.931], [-4.659, 0.014, -3.138], [-4.659, 3.089, -3.138], [-1.553, 0.014, -3.138], [-1.553, 3.089, -3.138], [-7.765, 0.014, -3.138], [-7.765, 3.089, -3.138], [-6.212, 2.501, -2.242], [-6.212, 0.602, -2.242], [-3.106, 2.501, -2.242], [-3.106, 0.602, -2.242], [0.0, 2.501, -2.242], [0.0, 0.602, -2.242], [-3.106, 0.014, -0.448], [-3.106, 3.089, -0.448], [0.0, 0.014, -0.448], [0.0, 3.089, -0.448], [-6.212, 0.014, -0.448], [-6.212, 3.089, -0.448], [-4.659, 2.501, 0.448], [-4.659, 0.602, 0.448], [-1.553, 2.501, 0.448], [-1.553, 0.602, 0.448], [-7.765, 2.501, 0.448], [-7.765, 0.602, 0.448], [-1.553, 0.014, 2.242], [-1.553, 3.089, 2.242], [-7.765, 0.014, 2.242], [-7.765, 3.089, 2.242], [-4.659, 0.014, 2.242], [-4.659, 3.089, 2.242], [-3.106, 2.501, 3.138], [-3.106, 0.602, 3.138], [0.0, 2.501, 3.138], [0.0, 0.602, 3.138], [-6.212, 2.501, 3.138], [-6.212, 0.602, 3.138], [0.0, 0.014, 4.931], [0.0, 3.089, 4.931], [-6.212, 0.014, 4.931], [-6.212, 3.089, 4.931], [-3.106, 0.014, 4.931], [-3.106, 3.089, 4.931], [-1.554, 2.5, 5.812], [-1.555, 0.605, 5.818], [-7.762, 2.501, 5.821], [-7.76, 0.603, 5.836], [-4.66, 2.5, 5.825], [-4.662, 0.6, 5.846], [-1.564, 4.982, 7.582], [-7.741, 4.987, 7.615], [-4.668, 4.984, 7.634], [-1.556, 3.088, 7.625], [-4.662, 3.084, 7.64], [-7.757, 3.088, 7.64], [-0.007, 0.606, 8.464], [-3.095, 0.595, 8.512], [-0.002, 2.496, 8.49], [-3.106, 2.489, 8.509], [-6.208, 2.491, 8.529], [-6.212, 0.592, 8.578], [-0.016, 4.98, 10.194], [-3.076, 4.972, 10.28], [-3.105, 3.078, 10.334], [-0.011, 3.092, 10.334], [-6.207, 3.082, 10.37], [-6.21, 4.993, 10.403], [-7.773, 2.461, 11.181], [-7.856, 0.594, 11.203], [-1.525, 0.559, 11.228], [-4.588, 0.575, 11.239], [-4.647, 2.463, 11.229], [-1.566, 2.471, 11.237], [-0.097, 0.207, 13.05], [-3.63, 0.257, 13.341], [-6.764, 3.845, 13.472], [-6.674, 1.299, 13.71], [-1.846, 2.767, 13.786], [-4.667, 2.739, 13.887], [-8.409, 2.682, 14.952], [-1.122, 1.447, 15.833], [-1.069, 3.991, 15.871], [-3.312, 2.775, 15.914], [-5.603, 4.071, 15.881], [-5.619, 1.59, 16.028], [-8.024, 0.234, 15.984], [-3.337, 0.276, 16.906], [-4.74, 2.818, 18.15], [-6.163, 0.259, 18.086], [-8.027, 2.757, 18.064], [-0.666, 0.268, 18.072], [-1.948, 2.738, 18.102], [-3.395, 0.26, 19.431], [-8.04, 0.274, 19.994], [-1.049, 1.528, 20.276], [-1.071, 4.009, 20.299], [-5.708, 1.493, 20.292], [-5.722, 3.979, 20.294], [-3.368, 2.742, 20.526], [-8.066, 2.764, 21.183], [-0.04, 0.35, 22.363], [-1.324, 2.818, 22.587], [-3.326, 0.265, 22.413], [-5.303, 2.747, 22.475], [-6.624, 0.139, 22.466]]}, "structure_relaxed_in_r2scan": {"lattice_angstrom": [[0.0, 4.974, 0.0], [-9.318, 0.0, 0.0], [3.117, 0.172, 40.296]], "species": ["Zn", "Zn", "Zn", "Zn", "Zn", "Zn", "Zn", "Zn", "Zn", "Zn", "Zn", "Er", "Er", "N", "Al", "Al", "Al", "N", "N", "Al", "N", "N", "N", "Al", "Al", "N", "Al", "Al", "Al", "N", "N", "N", "N", "N", "Al", "Al", "Al", "Al", "N", "Al", "N", "Al", "N", "Al", "N", "Al", "N", "Al", "N", "Al", "N", "Al", "N", "Al", "N", "Al", "N", "Al", "N", "Al", "N", "Al", "N", "Al", "N", "Al", "N", "Al", "N", "Al", "N", "Al", "N", "Al", "N", "Al", "N", "Al", "N", "Al", "N", "Al", "N", "Al", "N", "Al", "N", "Al", "N", "Al", "N", "Al", "N", "Al", "N", "Al", "N", "Al", "Al", "Al", "N", "N", "N", "N", "N", "Al", "Al", "Al", "N", "Al", "Al", "N", "N", "N", "Al", "Al", "N", "N", "N", "Al", "Al", "Er", "Er", "Zn", "Zn", "Zn", "Zn", "Zn", "Zn", "Zn", "Zn", "Zn", "Zn", "Zn", "Zn", "Zn", "Zn", "Er", "Zn", "Zn", "Zn", "Zn", "Zn", "Zn", "Zn", "Zn", "Zn", "Zn", "Zn", "Zn", "Er", "Zn", "Zn"], "cartesian_positions_angstrom": [[-6.481, 2.505, -16.037], [-2.528, 3.585, -16.149], [-1.734, 1.206, -15.992], [-8.574, 1.151, -15.88], [-4.323, 1.01, -15.872], [-9.14, 3.555, -15.584], [-6.782, 4.836, -14.838], [-4.683, 3.38, -14.457], [-2.866, 0.06, -13.984], [-0.186, 0.187, -13.775], [-5.039, 1.018, -13.417], [-1.859, 2.564, -13.126], [-7.627, 2.508, -13.029], [-9.304, 3.052, -11.253], [-0.003, 4.968, -11.258], [-3.102, 4.941, -11.259], [-6.202, 4.964, -11.225], [-6.299, 3.101, -11.199], [-3.02, 3.069, -11.188], [-4.655, 2.505, -10.426], [-4.646, 0.592, -10.347], [-1.546, 0.6, -10.335], [-7.766, 0.622, -10.339], [-1.517, 2.496, -10.243], [-7.788, 2.517, -10.216], [-4.658, 3.078, -8.568], [-4.652, 4.977, -8.545], [-1.552, 4.986, -8.525], [-7.762, 4.996, -8.517], [-1.536, 3.093, -8.48], [-7.774, 3.103, -8.466], [-6.204, 0.603, -7.636], [-3.106, 0.599, -7.635], [0.002, 0.607, -7.624], [-3.119, 2.5, -7.636], [-6.188, 2.504, -7.629], [-0.001, 2.502, -7.583], [-6.21, 0.015, -5.833], [-6.208, 3.088, -5.834], [-3.107, 0.014, -5.834], [-3.109, 3.087, -5.837], [-0.0, 0.015, -5.824], [-0.0, 3.093, -5.81], [-7.765, 2.501, -4.931], [-7.765, 0.602, -4.931], [-4.659, 2.501, -4.931], [-4.659, 0.602, -4.931], [-1.553, 2.501, -4.931], [-1.553, 0.602, -4.931], [-4.659, 0.014, -3.138], [-4.659, 3.089, -3.138], [-1.553, 0.014, -3.138], [-1.553, 3.089, -3.138], [-7.765, 0.014, -3.138], [-7.765, 3.089, -3.138], [-6.212, 2.501, -2.242], [-6.212, 0.602, -2.242], [-3.106, 2.501, -2.242], [-3.106, 0.602, -2.242], [0.0, 2.501, -2.242], [0.0, 0.602, -2.242], [-3.106, 0.014, -0.448], [-3.106, 3.089, -0.448], [0.0, 0.014, -0.448], [0.0, 3.089, -0.448], [-6.212, 0.014, -0.448], [-6.212, 3.089, -0.448], [-4.659, 2.501, 0.448], [-4.659, 0.602, 0.448], [-1.553, 2.501, 0.448], [-1.553, 0.602, 0.448], [-7.765, 2.501, 0.448], [-7.765, 0.602, 0.448], [-1.553, 0.014, 2.242], [-1.553, 3.089, 2.242], [-7.765, 0.014, 2.242], [-7.765, 3.089, 2.242], [-4.659, 0.014, 2.242], [-4.659, 3.089, 2.242], [-3.106, 2.501, 3.138], [-3.106, 0.602, 3.138], [0.0, 2.501, 3.138], [0.0, 0.602, 3.138], [-6.212, 2.501, 3.138], [-6.212, 0.602, 3.138], [0.0, 0.014, 4.931], [0.0, 3.089, 4.931], [-6.212, 0.014, 4.931], [-6.212, 3.089, 4.931], [-3.106, 0.014, 4.931], [-3.106, 3.089, 4.931], [-1.553, 2.5, 5.823], [-1.554, 0.605, 5.812], [-7.76, 2.502, 5.832], [-7.758, 0.602, 5.831], [-4.66, 2.5, 5.835], [-4.661, 0.6, 5.84], [-1.556, 4.987, 7.592], [-7.731, 4.992, 7.625], [-4.662, 4.988, 7.644], [-1.549, 3.091, 7.62], [-4.657, 3.087, 7.635], [-7.748, 3.091, 7.635], [0.004, 0.614, 8.453], [-3.089, 0.6, 8.502], [0.005, 2.504, 8.503], [-3.101, 2.494, 8.521], [-6.199, 2.497, 8.546], [-6.203, 0.597, 8.577], [0.006, 4.999, 10.203], [-3.062, 4.983, 10.293], [-3.098, 3.088, 10.317], [0.005, 3.11, 10.321], [-6.194, 3.093, 10.36], [-6.192, 5.005, 10.436], [-7.76, 2.478, 11.177], [-7.843, 0.627, 11.199], [-1.503, 0.59, 11.182], [-4.565, 0.59, 11.233], [-4.636, 2.469, 11.246], [-1.562, 2.486, 11.227], [-0.172, 0.216, 13.045], [-3.671, 0.254, 13.373], [-6.891, 3.757, 13.495], [-6.693, 1.161, 13.834], [-1.878, 2.794, 13.728], [-4.763, 2.732, 13.829], [-8.478, 2.613, 14.978], [-1.225, 1.406, 15.753], [-1.1, 3.957, 15.869], [-3.374, 2.817, 15.841], [-5.642, 4.125, 15.842], [-5.681, 1.65, 16.079], [-8.11, 0.202, 15.98], [-3.392, 0.304, 16.826], [-4.782, 2.865, 18.138], [-6.241, 0.257, 18.06], [-8.079, 2.763, 18.074], [-0.716, 0.274, 18.012], [-1.997, 2.711, 18.048], [-3.444, 0.284, 19.382], [-8.096, 0.291, 19.938], [-1.11, 1.527, 20.228], [-1.115, 4.001, 20.223], [-5.759, 1.505, 20.257], [-5.78, 3.987, 20.265], [-3.42, 2.764, 20.486], [-8.144, 2.775, 21.174], [-0.115, 0.326, 22.282], [-1.389, 2.84, 22.532], [-3.397, 0.268, 22.326], [-5.355, 2.76, 22.426], [-6.654, 0.145, 22.425]]}}, {"contact_face": "(110)", "contact_strains_percent": [0.8, -2.9], "area_angstrom2": 61.8, "formula": "Al72Er6N72Zn56", "electron_barrier_eV": 2.62, "hole_barrier_eV": 2.99, "interface_energy_J_per_m2": 2.05, "rough_electron_barriers_at_the_semiconductors_upper_and_lower_faces_from_the_field_in_its_middle_eV": [2.78, 2.46], "k_mesh": [6, 2, 1], "largest_force_eV_per_angstrom": 0.101, "relaxation_settled": true, "thickest_mixed_layer_angstrom": 0.0, "contact_atoms": 62, "contact_atoms_over_3.6_angstrom_from_the_semiconductors": 48, "structure_from_the_learned_potential": {"lattice_angstrom": [[0.0, 4.974, 0.0], [-12.424, 0.0, 0.0], [-4.426, 0.357, 40.47]], "species": ["Zn", "Zn", "Zn", "Zn", "Zn", "Zn", "Zn", "Zn", "Zn", "Zn", "Zn", "Zn", "Er", "Zn", "Er", "Zn", "Al", "Al", "N", "N", "N", "Al", "Al", "N", "N", "N", "N", "Al", "Al", "Al", "N", "Al", "Al", "Al", "Al", "N", "N", "N", "Al", "N", "N", "N", "N", "N", "Al", "Al", "Al", "Al", "Al", "N", "Al", "N", "Al", "N", "Al", "N", "Al", "N", "Al", "N", "Al", "N", "Al", "N", "Al", "N", "Al", "N", "Al", "N", "Al", "N", "Al", "N", "Al", "N", "Al", "N", "Al", "N", "Al", "N", "Al", "N", "Al", "N", "Al", "N", "Al", "N", "Al", "N", "Al", "N", "Al", "N", "Al", "N", "Al", "N", "Al", "N", "Al", "N", "Al", "N", "Al", "N", "Al", "N", "Al", "N", "Al", "N", "Al", "N", "Al", "N", "Al", "N", "Al", "N", "Al", "N", "Al", "N", "Al", "N", "Al", "Al", "Al", "Al", "N", "N", "N", "N", "N", "N", "Al", "N", "Al", "Al", "Al", "N", "Al", "Al", "Al", "N", "Al", "N", "N", "N", "N", "N", "Al", "Al", "Al", "Al", "N", "N", "Zn", "Zn", "Zn", "Zn", "Zn", "Zn", "Zn", "Zn", "Zn", "Zn", "Er", "Er", "Zn", "Zn", "Zn", "Zn", "Zn", "Zn", "Zn", "Zn", "Zn", "Zn", "Zn", "Zn", "Zn", "Zn", "Zn", "Zn", "Zn", "Zn", "Zn", "Zn", "Er", "Er", "Zn", "Zn", "Zn", "Zn", "Zn", "Zn", "Zn", "Zn", "Zn", "Zn", "Zn", "Zn"], "cartesian_positions_angstrom": [[-1.848, 1.343, -16.003], [-7.97, 3.696, -16.034], [-8.078, 1.16, -16.035], [-1.653, 3.758, -15.867], [-10.131, 2.524, -15.316], [-5.843, 2.194, -15.31], [-11.983, 0.31, -15.293], [-4.057, 4.106, -15.229], [-6.738, 5.0, -14.141], [-9.763, 0.076, -14.019], [-1.7, 0.257, -13.614], [-4.414, 0.826, -13.479], [-12.257, 2.754, -13.428], [-2.801, 2.705, -13.154], [-8.202, 2.525, -13.105], [-5.297, 3.212, -13.107], [-9.353, 4.918, -11.257], [-6.232, 4.962, -11.232], [-6.248, 3.071, -11.237], [-12.396, 3.077, -11.21], [-9.274, 3.041, -11.177], [-0.07, 4.951, -11.165], [-3.085, 4.969, -11.154], [-3.097, 3.124, -11.139], [-10.896, 0.582, -10.381], [-7.784, 0.602, -10.371], [-4.68, 0.607, -10.357], [-4.661, 2.501, -10.326], [-10.847, 2.479, -10.326], [-1.544, 2.511, -10.301], [-1.565, 0.622, -10.271], [-7.753, 2.491, -10.224], [-10.876, 4.969, -8.524], [-4.666, 4.977, -8.512], [-7.77, 4.978, -8.51], [-10.866, 3.073, -8.541], [-4.668, 3.084, -8.538], [-1.546, 3.088, -8.514], [-1.558, 4.978, -8.473], [-7.756, 3.087, -8.49], [-9.323, 0.597, -7.648], [-6.219, 0.599, -7.64], [-12.415, 0.597, -7.63], [-3.12, 0.601, -7.629], [-3.108, 2.5, -7.62], [-12.419, 2.496, -7.616], [-9.328, 2.495, -7.608], [-6.199, 2.496, -7.6], [-6.212, 0.013, -5.82], [-6.21, 3.089, -5.831], [-3.109, 0.012, -5.818], [-3.108, 3.088, -5.839], [0.003, 0.011, -5.818], [0.002, 3.087, -5.836], [-9.319, 0.013, -5.823], [-9.319, 3.088, -5.836], [-7.765, 2.501, -4.931], [-7.765, 0.602, -4.931], [-4.659, 2.501, -4.931], [-4.659, 0.602, -4.931], [-1.553, 2.501, -4.931], [-1.553, 0.602, -4.931], [-10.871, 2.501, -4.931], [-10.871, 0.602, -4.931], [-4.659, 0.014, -3.138], [-4.659, 3.089, -3.138], [-1.553, 0.014, -3.138], [-1.553, 3.089, -3.138], [-10.871, 0.014, -3.138], [-10.871, 3.089, -3.138], [-7.765, 0.014, -3.138], [-7.765, 3.089, -3.138], [-6.212, 2.501, -2.242], [-6.212, 0.602, -2.242], [-3.106, 2.501, -2.242], [-3.106, 0.602, -2.242], [0.0, 2.501, -2.242], [0.0, 0.602, -2.242], [-9.318, 2.501, -2.242], [-9.318, 0.602, -2.242], [-3.106, 0.014, -0.448], [-3.106, 3.089, -0.448], [0.0, 0.014, -0.448], [0.0, 3.089, -0.448], [-9.318, 0.014, -0.448], [-9.318, 3.089, -0.448], [-6.212, 0.014, -0.448], [-6.212, 3.089, -0.448], [-4.659, 2.501, 0.448], [-4.659, 0.602, 0.448], [-1.553, 2.501, 0.448], [-1.553, 0.602, 0.448], [-10.871, 2.501, 0.448], [-10.871, 0.602, 0.448], [-7.765, 2.501, 0.448], [-7.765, 0.602, 0.448], [-1.553, 0.014, 2.242], [-1.553, 3.089, 2.242], [-10.871, 0.014, 2.242], [-10.871, 3.089, 2.242], [-7.765, 0.014, 2.242], [-7.765, 3.089, 2.242], [-4.659, 0.014, 2.242], [-4.659, 3.089, 2.242], [-3.106, 2.501, 3.138], [-3.106, 0.602, 3.138], [0.0, 2.501, 3.138], [0.0, 0.602, 3.138], [-9.318, 2.501, 3.138], [-9.318, 0.602, 3.138], [-6.212, 2.501, 3.138], [-6.212, 0.602, 3.138], [0.0, 0.014, 4.931], [0.0, 3.089, 4.931], [-9.318, 0.014, 4.931], [-9.318, 3.089, 4.931], [-6.212, 0.014, 4.931], [-6.212, 3.089, 4.931], [-3.106, 0.014, 4.931], [-3.106, 3.089, 4.931], [-1.553, 2.5, 5.819], [-1.551, 0.602, 5.835], [-10.871, 2.5, 5.819], [-10.873, 0.602, 5.835], [-7.766, 2.5, 5.821], [-7.768, 0.602, 5.833], [-4.657, 2.5, 5.821], [-4.657, 0.602, 5.834], [-10.876, 4.986, 7.614], [-1.546, 4.986, 7.614], [-7.769, 4.988, 7.614], [-4.652, 4.988, 7.615], [-1.548, 3.088, 7.633], [-10.874, 3.088, 7.633], [-7.772, 3.087, 7.634], [-4.65, 3.087, 7.635], [-6.211, 0.6, 8.504], [-9.332, 0.598, 8.519], [-6.21, 2.49, 8.492], [-3.09, 0.598, 8.52], [0.001, 2.491, 8.498], [-9.323, 2.489, 8.504], [-3.097, 2.49, 8.507], [0.001, 0.6, 8.536], [-6.21, 4.985, 10.287], [-9.34, 4.988, 10.302], [-3.079, 4.988, 10.304], [-6.21, 3.098, 10.312], [-12.422, 5.0, 10.328], [-12.422, 3.101, 10.337], [-9.339, 3.095, 10.352], [-3.081, 3.095, 10.355], [-7.779, 0.619, 11.088], [-4.642, 0.619, 11.088], [-7.757, 2.471, 11.157], [-4.664, 2.471, 11.159], [-10.885, 2.464, 11.176], [-1.535, 2.464, 11.184], [-10.87, 0.618, 11.209], [-1.55, 0.618, 11.212], [-4.492, 0.192, 12.984], [-7.933, 0.201, 12.985], [-1.287, 4.883, 13.106], [-11.132, 4.897, 13.108], [-7.438, 2.776, 13.82], [-4.99, 2.774, 13.824], [-9.416, 1.525, 14.818], [-3.015, 1.518, 14.822], [-9.423, 4.013, 14.819], [-3.001, 4.008, 14.817], [-0.001, 2.785, 14.879], [-6.208, 0.325, 15.319], [-4.749, 2.804, 16.423], [-11.076, 0.304, 16.308], [-7.671, 2.806, 16.421], [-1.347, 0.304, 16.307], [-8.482, 0.32, 17.239], [-2.157, 2.786, 17.142], [-3.943, 0.315, 17.252], [-10.264, 2.778, 17.144], [-6.212, 1.573, 18.168], [-0.001, 4.023, 18.093], [-6.208, 4.046, 18.167], [-0.001, 1.538, 18.114], [-10.24, 0.294, 19.062], [-3.97, 2.804, 19.028], [-2.176, 0.297, 19.061], [-8.447, 2.824, 19.022], [-7.569, 0.325, 19.917], [-1.344, 2.79, 19.9], [-4.858, 0.324, 19.927], [-11.072, 2.797, 19.886], [-6.217, 2.807, 21.271], [-12.415, 0.305, 21.247], [-9.308, 4.052, 21.276], [-3.107, 1.55, 21.283], [-3.12, 4.025, 21.27], [-9.318, 1.562, 21.264], [-4.894, 0.33, 22.618], [-11.112, 2.799, 22.592], [-7.543, 0.309, 22.707], [-1.311, 2.782, 22.592], [-8.402, 2.749, 23.419], [-2.152, 0.224, 23.448], [-4.05, 2.852, 23.534], [-10.256, 0.343, 23.493]]}, "structure_relaxed_in_r2scan": {"lattice_angstrom": [[0.0, 4.974, 0.0], [-12.424, 0.0, 0.0], [-4.32, 0.331, 40.241]], "species": ["Zn", "Zn", "Zn", "Zn", "Zn", "Zn", "Zn", "Zn", "Zn", "Zn", "Zn", "Zn", "Er", "Zn", "Er", "Zn", "Al", "Al", "N", "N", "N", "Al", "Al", "N", "N", "N", "N", "Al", "Al", "Al", "N", "Al", "Al", "Al", "Al", "N", "N", "N", "Al", "N", "N", "N", "N", "N", "Al", "Al", "Al", "Al", "Al", "N", "Al", "N", "Al", "N", "Al", "N", "Al", "N", "Al", "N", "Al", "N", "Al", "N", "Al", "N", "Al", "N", "Al", "N", "Al", "N", "Al", "N", "Al", "N", "Al", "N", "Al", "N", "Al", "N", "Al", "N", "Al", "N", "Al", "N", "Al", "N", "Al", "N", "Al", "N", "Al", "N", "Al", "N", "Al", "N", "Al", "N", "Al", "N", "Al", "N", "Al", "N", "Al", "N", "Al", "N", "Al", "N", "Al", "N", "Al", "N", "Al", "N", "Al", "N", "Al", "N", "Al", "N", "Al", "N", "Al", "Al", "Al", "Al", "N", "N", "N", "N", "N", "N", "Al", "N", "Al", "Al", "Al", "N", "Al", "Al", "Al", "N", "Al", "N", "N", "N", "N", "N", "Al", "Al", "Al", "Al", "N", "N", "Zn", "Zn", "Zn", "Zn", "Zn", "Zn", "Zn", "Zn", "Zn", "Zn", "Er", "Er", "Zn", "Zn", "Zn", "Zn", "Zn", "Zn", "Zn", "Zn", "Zn", "Zn", "Zn", "Zn", "Zn", "Zn", "Zn", "Zn", "Zn", "Zn", "Zn", "Zn", "Er", "Er", "Zn", "Zn", "Zn", "Zn", "Zn", "Zn", "Zn", "Zn", "Zn", "Zn", "Zn", "Zn"], "cartesian_positions_angstrom": [[-1.955, 1.362, -15.96], [-8.092, 3.702, -15.994], [-8.201, 1.161, -15.992], [-1.791, 3.776, -15.871], [-10.244, 2.516, -15.24], [-5.972, 2.241, -15.298], [-12.062, 0.404, -15.23], [-4.188, 4.159, -15.222], [-6.813, 5.004, -14.125], [-9.837, 0.07, -13.972], [-1.799, 0.284, -13.617], [-4.486, 0.894, -13.497], [-12.385, 2.808, -13.439], [-2.872, 2.815, -13.146], [-8.287, 2.521, -13.102], [-5.403, 3.225, -13.111], [-9.353, 4.939, -11.271], [-6.224, 4.988, -11.237], [-6.232, 3.101, -11.199], [-12.396, 3.093, -11.225], [-9.257, 3.072, -11.151], [-0.064, 4.973, -11.208], [-3.078, 4.982, -11.182], [-3.09, 3.137, -11.092], [-10.896, 0.594, -10.366], [-7.782, 0.618, -10.356], [-4.668, 0.62, -10.335], [-4.655, 2.512, -10.325], [-10.842, 2.495, -10.355], [-1.532, 2.519, -10.313], [-1.554, 0.631, -10.27], [-7.739, 2.508, -10.234], [-10.876, 4.978, -8.546], [-4.659, 4.987, -8.526], [-7.767, 4.991, -8.53], [-10.865, 3.081, -8.537], [-4.664, 3.092, -8.513], [-1.536, 3.094, -8.502], [-1.55, 4.986, -8.494], [-7.752, 3.099, -8.477], [-9.322, 0.602, -7.642], [-6.215, 0.606, -7.631], [-12.41, 0.601, -7.621], [-3.112, 0.605, -7.621], [-3.1, 2.506, -7.629], [-12.412, 2.5, -7.624], [-9.325, 2.503, -7.622], [-6.197, 2.504, -7.605], [-6.212, 0.015, -5.83], [-6.21, 3.091, -5.819], [-3.107, 0.014, -5.828], [-3.106, 3.089, -5.829], [0.003, 0.012, -5.828], [0.004, 3.088, -5.827], [-9.32, 0.015, -5.836], [-9.319, 3.089, -5.83], [-7.765, 2.501, -4.931], [-7.765, 0.602, -4.931], [-4.659, 2.501, -4.931], [-4.659, 0.602, -4.931], [-1.553, 2.501, -4.931], [-1.553, 0.602, -4.931], [-10.871, 2.501, -4.931], [-10.871, 0.602, -4.931], [-4.659, 0.014, -3.138], [-4.659, 3.089, -3.138], [-1.553, 0.014, -3.138], [-1.553, 3.089, -3.138], [-10.871, 0.014, -3.138], [-10.871, 3.089, -3.138], [-7.765, 0.014, -3.138], [-7.765, 3.089, -3.138], [-6.212, 2.501, -2.242], [-6.212, 0.602, -2.242], [-3.106, 2.501, -2.242], [-3.106, 0.602, -2.242], [0.0, 2.501, -2.242], [0.0, 0.602, -2.242], [-9.318, 2.501, -2.242], [-9.318, 0.602, -2.242], [-3.106, 0.014, -0.448], [-3.106, 3.089, -0.448], [0.0, 0.014, -0.448], [0.0, 3.089, -0.448], [-9.318, 0.014, -0.448], [-9.318, 3.089, -0.448], [-6.212, 0.014, -0.448], [-6.212, 3.089, -0.448], [-4.659, 2.501, 0.448], [-4.659, 0.602, 0.448], [-1.553, 2.501, 0.448], [-1.553, 0.602, 0.448], [-10.871, 2.501, 0.448], [-10.871, 0.602, 0.448], [-7.765, 2.501, 0.448], [-7.765, 0.602, 0.448], [-1.553, 0.014, 2.242], [-1.553, 3.089, 2.242], [-10.871, 0.014, 2.242], [-10.871, 3.089, 2.242], [-7.765, 0.014, 2.242], [-7.765, 3.089, 2.242], [-4.659, 0.014, 2.242], [-4.659, 3.089, 2.242], [-3.106, 2.501, 3.138], [-3.106, 0.602, 3.138], [0.0, 2.501, 3.138], [0.0, 0.602, 3.138], [-9.318, 2.501, 3.138], [-9.318, 0.602, 3.138], [-6.212, 2.501, 3.138], [-6.212, 0.602, 3.138], [0.0, 0.014, 4.931], [0.0, 3.089, 4.931], [-9.318, 0.014, 4.931], [-9.318, 3.089, 4.931], [-6.212, 0.014, 4.931], [-6.212, 3.089, 4.931], [-3.106, 0.014, 4.931], [-3.106, 3.089, 4.931], [-1.553, 2.503, 5.834], [-1.55, 0.604, 5.826], [-10.871, 2.503, 5.834], [-10.874, 0.604, 5.826], [-7.768, 2.502, 5.835], [-7.768, 0.603, 5.824], [-4.656, 2.502, 5.836], [-4.655, 0.603, 5.825], [-10.88, 4.996, 7.624], [-1.544, 4.996, 7.624], [-7.776, 4.996, 7.624], [-4.647, 4.996, 7.625], [-1.55, 3.097, 7.628], [-10.874, 3.097, 7.629], [-7.777, 3.093, 7.634], [-4.646, 3.093, 7.634], [-6.212, 0.609, 8.48], [-9.338, 0.61, 8.511], [-6.212, 2.5, 8.511], [-3.085, 0.61, 8.513], [-0.0, 2.509, 8.526], [-9.331, 2.506, 8.541], [-3.092, 2.506, 8.54], [-0.001, 0.613, 8.532], [-6.213, 4.995, 10.279], [-9.354, 5.01, 10.319], [-3.069, 5.01, 10.322], [-6.212, 3.108, 10.305], [-12.425, 5.023, 10.348], [-12.424, 3.12, 10.323], [-9.348, 3.114, 10.364], [-3.076, 3.113, 10.364], [-7.78, 0.639, 11.051], [-4.645, 0.639, 11.051], [-7.758, 2.491, 11.186], [-4.666, 2.49, 11.179], [-10.9, 2.507, 11.246], [-1.524, 2.508, 11.252], [-10.881, 0.652, 11.225], [-1.543, 0.652, 11.234], [-4.542, 0.192, 12.948], [-7.887, 0.178, 12.945], [-1.307, 4.745, 13.062], [-11.105, 4.794, 13.074], [-7.428, 2.737, 13.743], [-4.99, 2.745, 13.748], [-9.36, 1.455, 14.785], [-3.074, 1.464, 14.81], [-9.402, 3.942, 14.768], [-3.029, 3.952, 14.776], [0.007, 2.761, 14.844], [-6.212, 0.297, 15.244], [-4.778, 2.774, 16.335], [-11.073, 0.274, 16.165], [-7.646, 2.767, 16.33], [-1.329, 0.277, 16.142], [-8.482, 0.251, 17.125], [-2.165, 2.771, 17.021], [-3.952, 0.267, 17.132], [-10.251, 2.767, 17.016], [-6.22, 1.549, 18.064], [-0.006, 4.002, 17.947], [-6.214, 4.018, 18.059], [0.002, 1.515, 17.978], [-10.257, 0.283, 18.93], [-3.982, 2.78, 18.897], [-2.168, 0.277, 18.925], [-8.441, 2.823, 18.896], [-7.545, 0.309, 19.809], [-1.347, 2.772, 19.753], [-4.864, 0.302, 19.786], [-11.078, 2.788, 19.748], [-6.205, 2.792, 21.129], [-12.421, 0.296, 21.076], [-9.318, 4.051, 21.126], [-3.109, 1.534, 21.135], [-3.131, 4.004, 21.11], [-9.318, 1.561, 21.111], [-4.897, 0.32, 22.449], [-11.14, 2.788, 22.41], [-7.532, 0.317, 22.515], [-1.316, 2.772, 22.419], [-8.39, 2.762, 23.236], [-2.146, 0.192, 23.265], [-4.062, 2.863, 23.356], [-10.29, 0.351, 23.315]]}}], "notes_on_the_results": {"notes": ["the search could add or remove atoms at the chemical potentials given, as if from a reservoir, and the interface energy includes what that gained; had the two crystals been their only source, with pure elements left over, the same cells would give 2.39 J/m², or less if those elements reacted in turn"]}, "run_times": ["structure search with the learned potential PET-MAD, 2 runs (153 to 206 atoms): 890 to 1,127 s each on 16 vCPUs (AMD EPYC).", "r²SCAN relaxation in our DFT code, 2 runs (153 to 206 atoms): 546 to 734 s each on 16 vCPUs (AMD EPYC, Intel Xeon).", "r²SCAN single point in our DFT code (153 atoms): 909 s on 16 vCPUs (AMD EPYC).", "r²SCAN single point in our DFT code (206 atoms): 156 s on 16 vCPUs (AMD EPYC)."]}